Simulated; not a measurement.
{"formula": "Ca7Pd4Sn13", "space_group": "P4/m", "property": "electric field gradients and quadrupole couplings", "method": {"name": "r²SCAN", "program": "our DFT code", "known_error": "In our tests on 74 crystals, 83 quadrupole couplings of various elements lay typically 10% from the measured ones, and within 25% four times in five, though small ones can be far off."}, "notes": ["The gradients are for atoms at rest. Vzz is the tensor's principal value of largest size. A coupling is the size of eQVzz/h, for the isotope's tabulated quadrupole moment Q (Stone, IAEA, INDC(NDS)-0833, 2021). A site's number counts its element's sites in the structure's order.", "Spin–orbit coupling is left out, which can move the gradients at and beside Sn. In our tests it moved some heavy elements' by next to nothing, and Bi's in Bi₂Se₃ by over half.", "The gradient at Pd is what is left of large parts that cancel. In our repeats of gradients over 0.3 × 10²¹ V/m² that passed our other checks, our DFT code's and VASP's sizes differed by over a quarter at 3 of 36 sites of Pd and 12 of 55 of Pt."], "caution": "Some of these results are doubtful; see the notes after them.", "values": {"sites": {"Ca1": {"Vzz_1e21_V_per_m2": 0.21, "asymmetry": 0.0, "Vzz_axis": "along c", "isotope": "43Ca", "quadrupole_coupling_size_MHz": 0.209, "highest_NQR_line_MHz": 0.045}, "Ca2": {"Vzz_1e21_V_per_m2": 0.78, "asymmetry": 0.48, "Vzz_axis": "at right angles to c", "isotope": "43Ca", "quadrupole_coupling_size_MHz": 0.771, "highest_NQR_line_MHz": 0.161}, "Ca3": {"Vzz_1e21_V_per_m2": 1.07, "asymmetry": 0.7, "Vzz_axis": "at right angles to c", "isotope": "43Ca", "quadrupole_coupling_size_MHz": 1.05, "highest_NQR_line_MHz": 0.214}, "Pd": {"Vzz_1e21_V_per_m2": -3.53, "asymmetry": 0.18, "isotope": "105Pd", "quadrupole_coupling_size_MHz": 56.3, "highest_NQR_line_MHz": 16.8}, "Sn1": {"Vzz_1e21_V_per_m2": -20.7, "asymmetry": 0.0}, "Sn2": {"Vzz_1e21_V_per_m2": -11.6, "asymmetry": 0.74}, "Sn3": {"Vzz_1e21_V_per_m2": 13.6, "asymmetry": 0.69}, "Sn4": {"Vzz_1e21_V_per_m2": 20.0, "asymmetry": 0.12}}}, "structure": {"cell": {"a": 11.438, "c": 4.669}, "sites": [["Ca", "1a", 0, 0, 0], ["Ca", "2f", 0, 0.5, 0.5], ["Ca", "4k", 0.3335, 0.3326, 0.5], ["Pd", "4j", 0.1185, 0.7172, 0], ["Sn", "1c", 0.5, 0.5, 0], ["Sn", "4j", 0.115, 0.2855, 0], ["Sn", "4j", 0.2217, 0.5086, 0], ["Sn", "4k", 0.0732, 0.8157, 0.5]], "relaxed_in": "r²SCAN", "starting_structure": "a guess, made by putting other elements into another crystal's structure, and relaxing or resizing it with learned potentials"}, "ground_state": {"method": "r²SCAN", "program": "our DFT code", "energy_above_hull_meV_per_atom": 20, "magnetic_order": "none"}, "notes_on_the_results": {"notes": ["At Pd, Sn1, Sn2, Sn3 and Sn4, a coarser mesh of k-points may change the gradient by up to a quarter, or by 0.04 × 10²¹ V/m² where it is small."]}, "run_times": {"this_property": ["Our DFT code, r²SCAN single point with electric field gradients, 2 runs (24 atoms): 30 s (144 k-points) and 53 s (288 k-points) on 16 vCPUs (Intel Xeon)."]}}